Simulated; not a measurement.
{"series": "On oxides, a metal atom takes 1 OCH₃", "what_changes": "the surface", "about": "These values are gathered from the members' own records, and the series may have further members that aren't given here. A pair of members is compared in the methods that have both. The methods disagree on it if two put it in opposite orders, each by more than any stated margin, and it's otherwise too close to tell if one is within that margin. Signs are counted likewise. A percentage is null where the mean size is within the margin. Agreement between methods doesn't show that they're right.", "quantities": [{"quantity": "the energy to take up the last ligand from its acid, in eV", "methods_and_checks": ["A model of a step in thermal atomic layer etching. Materials and reagents are varied systematically, so this pair needn't be a known or workable etch. Each value is the energy of its equation's right side less the left, so a large positive one is a very unfavourable step. What isn't in square brackets is a gas. Each gas is the one written molecule, though some would condense or form dimers, as those of Al and Ga do strongly. Plane-wave PAW DFT, with no zero-point terms. Learned potentials proposed the structures, r²SCAN+rVV10 converged them, and any other method is a single point on those. RPBE has no dispersion term, so can put a state that dispersion binds, as it does a large adsorbed molecule, far too high. This sort missed our check against whether acetylacetone etches oxide powders continuously, a little or not at all, which tests only an order. Over 9 cases, the energy of an atom's whole removal from one flat face in r²SCAN+rVV10 put 7 of 20 like pairs (35%) in the measured order, where the mark was 75% and chance gives 50%. So these energies alone don't tell which oxides an acid etches. No other acid was tested. Split afterwards, 4 of 6 pairs of one valence were right, but only 3 of the other 14. The likely reason is that these energies lack the entropy of the gas that is used up, and so favour a metal that takes more ligands. With two or more ligands on the atom, one search alone can miss a far lower form. "], "members": [{"member": "amorphous SiO₂ with 1.4 free OH per nm²", "note": "[surface] + CH₃OH → [Si with 1 OCH₃, 1 H]. The reacting Si is in a strained three-membered ring, so it's probably more reactive than most of a silica surface. The whole face can rebuild to a lower form. Its own record lists a doubt.", "r²SCAN+rVV10": -1.93, "HSE06-D3(BJ)": -1.9, "rev-vdW-DF2": -1.69, "RPBE": -0.93, "ωB97M-V": -1.85}, {"member": "bare CaO(100)", "note": "[surface] + CH₃OH → [Ca with 1 OCH₃, 1 H].", "r²SCAN+rVV10": -1.12, "HSE06-D3(BJ)": -1.18, "rev-vdW-DF2": -0.98, "RPBE": -0.57, "ωB97M-V": -1.04}, {"member": "bare Cu₂O(111)", "note": "[surface] + CH₃OH → [Cu with 1 OCH₃, 1 H]. With 1 OCH₃, 1 of the surface's own O has changed site. That state's energy includes this, on which the methods can differ much. In the surface with 1 OCH₃ on its Cu atom and 1 H on its O atoms, the gap has all but closed in r²SCAN+rVV10, and the methods can differ much over that. HSE06-D3(BJ), RPBE and rev-vdW-DF2 are less sure here. Its own record lists a doubt.", "r²SCAN+rVV10": -0.73, "HSE06-D3(BJ)": 0.4, "rev-vdW-DF2": -0.47, "RPBE": -0.06}, {"member": "bare MgO(100)", "note": "[surface] + CH₃OH → [Mg with 1 OCH₃, 1 H]. By a learned potential, the surface with 1 OCH₃ on its Mg atom and 1 H on its O atoms is metastable by about 1.1 eV.", "r²SCAN+rVV10": 0.44, "HSE06-D3(BJ)": 0.44, "rev-vdW-DF2": 0.5, "RPBE": 0.85, "ωB97M-V": 0.48}, {"member": "bare NiO(100)", "note": "[surface] + CH₃OH → [Ni with 1 OCH₃, 1 H]. By DFT, the surface with 1 OCH₃ on its Ni atom and 1 H on its O atoms is metastable by about 1.2 eV. HSE06-D3(BJ) is less sure here.", "r²SCAN+rVV10": 0.29, "HSE06-D3(BJ)": 0.48, "rev-vdW-DF2": 0.14, "RPBE": 0.73, "ωB97M-V": 0.45}, {"member": "bare amorphous Al₂O₃", "note": "[surface] + CH₃OH → [Al with 1 OCH₃, 1 H]. Its own record lists a doubt.", "r²SCAN+rVV10": -2.54, "HSE06-D3(BJ)": -2.49, "rev-vdW-DF2": -2.21, "ωB97M-V": -2.52}, {"member": "bare amorphous HfO₂", "note": "[surface] + CH₃OH → [Hf with 1 OCH₃, 1 H]. Its own record lists a doubt.", "r²SCAN+rVV10": -2.43, "HSE06-D3(BJ)": -2.42, "rev-vdW-DF2": -2.18, "RPBE": -1.45, "ωB97M-V": -2.49}, {"member": "bare anatase TiO₂(101)", "note": "[surface] + CH₃OH → [Ti with 1 OCH₃, 1 H].", "r²SCAN+rVV10": -0.97, "HSE06-D3(BJ)": -0.94, "rev-vdW-DF2": -0.83, "RPBE": -0.22, "ωB97M-V": -0.94}, {"member": "bare bixbyite In₂O₃(111)", "note": "[surface] + CH₃OH → [In with 1 OCH₃, 1 H]. With 1 OCH₃, 1 of the surface's own O has changed site. That state's energy includes this, on which the methods can differ much. By a learned potential, the surface with 1 OCH₃ on its In atom and 1 H on its O atoms is metastable by about 0.2 eV.", "r²SCAN+rVV10": -1.6, "HSE06-D3(BJ)": -1.45, "rev-vdW-DF2": -1.37, "RPBE": -0.77, "ωB97M-V": -1.62}, {"member": "bare bixbyite Sc₂O₃(111)", "note": "[surface] + CH₃OH → [Sc with 1 OCH₃, 1 H]. With 1 OCH₃, 1 of the surface's own O has changed site. That state's energy includes this, on which the methods can differ much.", "r²SCAN+rVV10": -1.93, "HSE06-D3(BJ)": -1.88, "rev-vdW-DF2": -1.75, "RPBE": -1.15, "ωB97M-V": -2.04}, {"member": "bare bixbyite Y₂O₃(111)", "note": "[surface] + CH₃OH → [Y with 1 OCH₃, 1 H]. With 1 OCH₃, 1 of the surface's own O has changed site. That state's energy includes this, on which the methods can differ much.", "r²SCAN+rVV10": -2.29, "HSE06-D3(BJ)": -2.21, "rev-vdW-DF2": -2.11, "RPBE": -1.56, "ωB97M-V": -2.39}, {"member": "bare hexagonal La₂O₃(0001)", "note": "[surface] + CH₃OH → [La with 1 OCH₃, 1 H].", "r²SCAN+rVV10": -1.05, "HSE06-D3(BJ)": -1.11, "rev-vdW-DF2": -0.89, "RPBE": -0.3, "ωB97M-V": -1.02}, {"member": "bare monoclinic HfO₂(-111)", "note": "[surface] + CH₃OH → [Hf with 1 OCH₃, 1 H]. With 1 OCH₃, a ligand is mainly bonded to a neighbouring Hf atom.", "r²SCAN+rVV10": -1.84, "HSE06-D3(BJ)": -1.72, "rev-vdW-DF2": -1.6, "RPBE": -0.7, "ωB97M-V": -1.94}, {"member": "bare monoclinic ZrO₂(-111)", "note": "[surface] + CH₃OH → [Zr with 1 OCH₃, 1 H]. With 1 OCH₃, a ligand is mainly bonded to a neighbouring Zr atom.", "r²SCAN+rVV10": -1.76, "HSE06-D3(BJ)": -1.63, "rev-vdW-DF2": -1.53, "RPBE": -0.62, "ωB97M-V": -1.84}, {"member": "bare rutile SnO₂(110)", "note": "[surface] + CH₃OH → [Sn with 1 OCH₃, 1 H]. Its own record lists a doubt.", "r²SCAN+rVV10": -2.07, "HSE06-D3(BJ)": -2.0, "rev-vdW-DF2": -1.76, "RPBE": -0.99, "ωB97M-V": -2.11}, {"member": "bare rutile TiO₂(110)", "note": "[surface] + CH₃OH → [Ti with 1 OCH₃, 1 H]. Its own record lists a doubt.", "r²SCAN+rVV10": -1.53, "HSE06-D3(BJ)": -1.5, "rev-vdW-DF2": -1.34, "RPBE": -0.57, "ωB97M-V": -1.57}, {"member": "bare wurtzite ZnO(10-10)", "note": "[surface] + CH₃OH → [Zn with 1 OCH₃, 1 H]. With 1 OCH₃, 1 of the surface's own O has changed site. That state's energy includes this, on which the methods can differ much.", "r²SCAN+rVV10": -1.39, "HSE06-D3(BJ)": -1.25, "rev-vdW-DF2": -1.22, "RPBE": -0.63, "ωB97M-V": -1.42}, {"member": "bare α-Al₂O₃(0001)", "note": "[surface] + CH₃OH → [Al with 1 OCH₃, 1 H].", "r²SCAN+rVV10": -1.79, "HSE06-D3(BJ)": -1.76, "rev-vdW-DF2": -1.66, "RPBE": -1.28, "ωB97M-V": -1.75}, {"member": "bare α-Fe₂O₃(01-12)", "note": "[surface] + CH₃OH → [Fe with 1 OCH₃, 1 H]. HSE06-D3(BJ) is less sure here.", "r²SCAN+rVV10": -1.3, "HSE06-D3(BJ)": -1.23, "rev-vdW-DF2": -0.98, "RPBE": -0.35, "ωB97M-V": -1.37}, {"member": "bare β-Ga₂O₃(010)", "note": "[surface] + CH₃OH → [Ga with 1 OCH₃, 1 H]. With 1 OCH₃, 1 of the surface's own O has changed site. That state's energy includes this, on which the methods can differ much. The whole face can rebuild to a lower form.", "r²SCAN+rVV10": -2.98, "HSE06-D3(BJ)": -3.02, "rev-vdW-DF2": -2.71, "RPBE": -2.36, "ωB97M-V": -2.94}]}]}